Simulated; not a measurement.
{"formula": "BaPtAuIn", "space_group": "R3m", "property": "plasma frequency and Fermi velocity", "method": {"name": "r²SCAN", "program": "The DFT code and BoltzTraP2 26.3.1", "known_error": "In our tests on 28 metals, its plasma frequencies missed the measured ones by 13% in the median and were mostly too high, most of all in the magnets Fe and FeSn, at 1.7 and 2.6 times the measured."}, "notes": ["BoltzTraP2 interpolated the bands from 208 irreducible k-points. The sums over the Fermi surface are at 300 K, without spin–orbit coupling. The plasma frequency is Drude's, unscreened. All electrons are taken to have one mean free path λ, which isn't calculated. Correlations that make electrons heavier are left out."], "values": {"plasma_frequency_eV": 5.03, "rms_fermi_velocity_1e5_m_per_s": 7.32, "resistivity_times_mean_free_path_1e-16_ohm_m2": 16.0, "lowest_plasma_frequency_eV": 2.61, "highest_plasma_frequency_eV": 5.87, "resistivity_times_mean_free_path_along_best_axis_1e-16_ohm_m2": 12.3, "resistivity_times_mean_free_path_along_worst_axis_1e-16_ohm_m2": 39.9}, "structure": {"cell": {"a": 4.706, "c": 16.715}, "sites": [["Ba", "3a", 0, 0, 0], ["Pt", "3a", 0, 0, 0.1977], ["Au", "3a", 0, 0, 0.798], ["In", "3a", 0, 0, 0.513]], "relaxed_in": "r²SCAN", "starting_structure": "a calculated one from the Alexandria database"}, "ground_state": {"method": "r²SCAN", "program": "dft", "energy_above_hull_meV_per_atom": 76, "magnetic_order": "none"}, "notes_on_the_results": {"notes": ["The plasma frequency is 5.87 eV in the ab plane and 2.61 along c, with a root mean square of 5.03. On their own k-mesh, these sums have 0.48 states per eV and atom at the Fermi level.", "The resistivity times λ is 12.3 × 10⁻¹⁶ Ω m² in the ab plane and 39.9 along c, with a harmonic mean of 16.0."]}, "run_times": {"this_property": ["r²SCAN single point with band energies, 3 runs (4 atoms, 500 k-points): from 20 s (bands at 80 k-points) to 35 s (bands at 320 k-points) on 4 vCPUs (Intel Xeon), summing to 79 s.", "BoltzTraP2, band interpolation and Boltzmann transport, 2 runs (4 atoms, 2 bands): 6 s (80 irreducible k-points) and 8 s (208 irreducible k-points) on 4 vCPUs (Intel Xeon).", "Together these used 6.2 vCPU-minutes."]}}